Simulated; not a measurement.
{"formula": "Sr4AlNbO8", "space_group": "P2_1/c", "property": "point defect", "of": {"defect": "Al vacancy"}, "method": {"name": "r²SCAN supercell at one k-point, searched from several starting structures in PBEsol, corrected for its size, and set against HSE06's band edges", "program": "VASP 6.6.1, with our DFT code for the band edges and the permittivity, and pydefect 0.10.1 for the correction"}, "notes": ["Charges from +3 to −3 were calculated, in a supercell of 112 atoms whose images lie 9.2 Å apart. There, at one mean-value k-point, away from Γ, VASP relaxed 58 defect structures with PBEsol, and then, with r²SCAN, the best at each charge that the defect held. A relaxation stops, often at its first step in the second functional, once it is predicted to gain under 4 meV more in the first or 8 meV in the second, and that gain is counted. One that runs out of steps may have up to 50 meV left. The size correction (after Kumagai and Oba) uses a static permittivity of 16 to 43 by axis.", "Only the nearest neighbours are listed, so longer bonds may be left out. In such a compound of Nb, HSE06's gap may be too wide as well as too narrow, and the levels' depths err with it. The edges' error also passes into the formation energies of charged states, and of those with a shallow or localised carrier.", "The remaining notes are on the crystal's structure and ground state.", "In a wide-gap oxide of Ti, V, Nb, Ta, Mo or W, the gap in r²SCAN is typically 0 to 15% below the measured edge of absorption, by our tests."], "caution": "Some of these results are doubtful; see the notes after them.", "values": {"host_band_gap_eV": 4.61, "stable_charges": [1, 0, -1, -3], "further_charges_may_be_stable": true, "transition_levels": [{"charges": "+1/0", "above_valence_band_eV": 1.53, "below_conduction_band_eV": 3.07}, {"charges": "0/-1", "above_valence_band_eV": 1.84, "below_conduction_band_eV": 2.76}, {"charges": "-1/-3", "above_valence_band_eV": 2.01, "below_conduction_band_eV": 2.59}], "formation_energy_with_fermi_level_at_valence_band_top_eV": {"+1": 1.49, "0": 3.02, "-1": 4.87, "-2": 7.2, "-3": 8.89}, "formation_energy_with_fermi_level_in_mid_gap_eV": 1.98, "growth_for_these_energies": {"favours_the_defect": "most", "chemical_potentials_from_elements_at_0_K_eV": {"Al": -7.37}, "in_equilibrium_with": ["O₂ gas at 1000 K and 1 bar", "solid SrO from the Materials Project", "solid Sr₂AlNbO₆ from the Materials Project", "solid Sr₆Nb₂O₁₁ from Alexandria"]}, "opposite_growth": {"chemical_potentials_from_elements_at_0_K_eV": {"Al": -1.36}, "in_equilibrium_with": ["elemental Nb", "solid SrO from the Materials Project", "solid Sr₂AlNbO₆ from the Materials Project", "solid Sr₁₀Al₆O₁₉ from the Materials Project"], "adds_to_formation_energy_eV": 6.01}, "unpaired_electrons": {"+1": 0, "0": 1, "-1": 0, "-3": 0}, "capture_of_a_carrier": {"charge_before": -2, "captures": "hole", "zero_phonon_line_eV": 2.33, "relaxation_energy_eV": 2.09, "mean_phonon_energy_meV": null, "huang_rhys_factor": null, "classical_barrier_to_nonradiative_capture_eV": null, "emission_peak_if_radiative_eV": null, "emission_width_at_300_K_eV": null}}, "structure": {"cell": {"a": 7.175, "b": 5.821, "c": 19.715, "beta": 97.55}, "sites": [["Sr", "4e", 0.0019, 0.2499, 0.3651], ["Sr", "4e", 0.2115, 0.2205, 0.5463], ["Sr", "4e", 0.3611, 0.7162, 0.7906], ["Sr", "4e", 0.4738, 0.7516, 0.0966], ["Al", "4e", 0.2321, 0.7163, 0.4428], ["Nb", "4e", 0.1609, 0.2406, 0.7111], ["O", "4e", 0.0026, 0.5108, 0.7442], ["O", "4e", 0.049, 0.7099, 0.8747], ["O", "4e", 0.1604, 0.699, 0.0219], ["O", "4e", 0.2526, 0.0844, 0.9431], ["O", "4e", 0.2885, 0.0333, 0.1617], ["O", "4e", 0.2964, 0.5097, 0.1786], ["O", "4e", 0.3212, 0.2239, 0.2948], ["O", "4e", 0.439, 0.6589, 0.9216]], "relaxed_in": "r²SCAN", "starting_structure": "a calculated one from the Materials Project"}, "ground_state": {"method": "r²SCAN", "program": "our DFT code", "energy_above_hull_meV_per_atom": 5, "magnetic_order": "none"}, "notes_on_the_results": {"notes": ["Aligned by the mean electrostatic potential, HSE06's valence-band top lies 0.76 eV below r²SCAN's, and its conduction-band bottom 0.30 eV above r²SCAN's, whose gap is 3.54 eV with the supercell's settings. Unless it is said below, a deep level stays put while those edges move, so its depth changes by that edge's shift.", "The level (−1/−3) takes more than one electron at once (negative U), and there the charge −2 lies 0.32 eV higher.", "At a charge of −3, one Sr atom nearby moves 1.4 Å towards the site, and then has 3 O at 2.38 to 2.43 Å. At a charge of −1, one O atom nearby moves 1.4 Å, and then has 1 O at 1.50 Å. At a charge of 0, with one unpaired electron and 95% of the atoms' spin on three O, one O atom nearby moves 1.3 Å, and then has 1 O at 1.38 Å, while one other O atom moves 0.9 Å towards the site. At a charge of +1, one O atom nearby moves 2.0 Å, into the empty site, and then has 2 O at 1.47 Å. At a charge of +3, one O atom nearby moves 1.5 Å, and then has 1 O at 1.37 Å, while 2 other O atoms move 1.0 to 1.2 Å towards the site, and 4 atoms have between them formed 2 O–O bonds of 1.38 Å.", "These energies put the crystal 5 meV per atom above its competing phases of other formulas, which is within the functional's error, so it is taken as level with them, which narrows the chemical potentials' range or fixes them.", "At a charge of −2 the defect can capture a hole from the valence-band top, which frees 2.33 eV. The atoms then rearrange, by 12.2 amu^½ Å in mass-weighted distance, and give 2.09 eV to phonons, so the emission peaks at 0.24 eV. Of that relaxation, 0.18 eV is the correction for the cell's size, mostly for the ions' polarisation beyond it. The motion and its forces are only those within the cell. An atom moves by 1.5 Å or more, so that distance is too long if a like site lies nearer. By the forces that set off that motion, the phonons' mean energy is 9 meV, and so the Huang–Rhys factor is 221. That makes the band 0.33 eV wide at half its height in the cold, and 0.78 eV at 300 K. The two states' parabolas cross 0.01 eV up, which is the classical barrier to capture without light. Any error in HSE06's gap passes into these energies. This capture is at the level (−1/−2), 2.33 eV above the valence-band top and 2.27 eV below the conduction-band bottom. That isn't among the levels above, since the state at a charge of −2 misses being stable by 0.32 eV where it comes nearest. In that state, with one unpaired electron and 89% of the atoms' spin on two O, one Sr atom nearby moves 1.3 Å towards the site, and then has 5 O at 2.41 to 2.93 Å. One pair of parabolas doesn't describe so long a move, so the phonons' energy, the Huang–Rhys factor and the barrier can't be trusted. By these energies so much of what the capture frees goes to phonons that it would hardly give light, so its peak and width are only for information. The hole is taken from its band's edge, though by this method it first traps itself in this crystal, by 0.84 eV, which would lower the zero-phonon line by as much. In our tests in GaN, this method's emission peaks were 0.15 to 0.9 eV too low.", "At a charge of +3 at least one starting structure didn't settle, or rearranged the whole cell, and is left out. At a charge of −1 or above, the vacancy's holes can bond the anions around it in many ways. So further starting structures brought those anions together, or moved one towards the empty site. The most promising new structures, if any, were also relaxed in r²SCAN, and count where it finds them clearly lower. A still lower one isn't ruled out.", "At a charge of +3, but for the move of the valence-band top to HSE06's, holes are bound hardly more deeply than in the perfect crystal, if at all, and may lie on the host. So that charge isn't counted. Whether a charge more positive than +1 is stable isn't known, since that turns on an energy that this method can't give.", "These numbers aren't settled, and are only for information. With the Fermi level at the valence-band top, the formation energy came out at −1.08 eV at a charge of +3 and 0.28 eV at +2. Counted from the valence-band top, the runs put the level (+3/+1) at 1.28 eV.", "O₂ is taken as no richer than at 1000 K and 1 bar, and all else is at 0 K. With the Fermi level less than 1.64 eV below the conduction-band bottom its energy is below zero, so it would form until it had pushed the Fermi level back."], "on_the_method": {"known_error": "This sort of defect wasn't checked systematically, but donors' levels deeper than 0.1 eV were 0.4 eV from measured ones on average, and anion vacancies' 0.6 eV; formation energies were 0.5 eV off for Schottky and Frenkel pairs, nearly all in halides, and a like calculation of neutral oxygen vacancies was 0.8 eV off."}}, "run_times": {"this_property": ["Our DFT code, r²SCAN single point (56 atoms, 12 k-points): 9 s on 16 vCPUs (AMD EPYC).", "Our DFT code, HSE06 single point with band energies (56 atoms, 8 k-points, bands at 1 k-point): 3.5 min on 32 vCPUs (Intel Xeon).", "Our DFT code, r²SCAN single point with band energies (56 atoms, 24 k-points, bands at 4 k-points): 17 s on 16 vCPUs (AMD EPYC).", "Our DFT code, r²SCAN DFPT Γ-point phonons, permittivity and Born charges with their ground state (56 atoms, 12 k-points, further k-points of its own for the field's response): 4.1 min on 16 vCPUs (AMD EPYC).", "pydefect, finite-size charge corrections, 61 runs: 2 to 5 s each on 4 vCPUs, summing to 3.1 min.", "Its runs, timed or not, include those on the perfect crystal, and any on an element, but not those behind its hull of competing phases."]}}